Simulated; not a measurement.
{"material": "amorphous SiO₂/largely crystalline HfO₂ with an oxide layer of 50% Eu and 50% Nb", "family": "dipole layers between amorphous silica and largely crystalline hafnia", "design": {"dopant": "Eu", "codopant": "Nb", "share": 50}, "added_cations_1e14_per_cm2": {"Eu": 3.63, "Nb": 3.63}, "method": "Learned potentials made this structure. NEP89 quenched the two films, and PET-MAD relaxed them, and then, with every mass set to 25 u, melted the middle of the stack at 5000 K, held it at 3200 K for 4.5 ps, cooled it to 1400 K in 9 ps and then to 100 K, and relaxed it. r²SCAN in VASP at 420 eV (PAW, Γ point, dipole correction) then relaxed it for up to 12 steps, towards 0.12 eV/Å. Atoms tagged 0 stayed where the potentials put them, and those tagged 2 moved as one body. A threshold shift is the vacuum step of a blank, which is the same stack with a layer of HfO₂, less this stack's. The learned potential is poor for open 4f shells, so it melted Y in place of Eu, and only the DFT relaxation tells the two apart. There Eu is trivalent, with its 4f electrons held in the core, so their levels are left out of the gap. Our DFT code has no PAW file of Eu, Gd or Yb with 4f in the core, so VASP calculated these cells. The undoped ones are our DFT code's.", "check_against_measurements": "This method missed its check: for six elements, differences between mean shifts were 0.32 V off, where 0.25 was allowed and predicting no change gives 0.44. That supports a large change's direction, and not its size. The other quantities are unchecked. No measured shift was compared for Eu. No measured shift was compared for Nb.", "limits": "There is no silicon channel, gate metal or fixed charge, and the layer was put at the interface by hand. The potentials have no explicit long-range electrostatics. PET-MAD's energies favour large dipoles more than r²SCAN's do, so it probably exaggerates differences between layers. The slab's free faces can set its gap. The melt's height is fixed by an assumed volume for each oxide, which the added thickness mostly repeats.", "note": "This is one small glass. Its step scatters from glass to glass by 0.6 to 1.2 V, depending on the layer, so only the mean of many is a prediction. A state's shares are of its weight inside VASP's PAW spheres, and another division would give other shares.", "zero_of_the_shifts": "The blank only adds HfO₂ to HfO₂, which should shift nothing, yet its vacuum step lies 0.26 ± 0.05 V from that of the stack with no layer, for an unknown cause. So the zero of these shifts is unsure by about that much, and those from the blank were mostly more negative than the measured ones. This layer's mean shift is negative from the blank and positive from the stack with no layer, so the calculation doesn't show which way it moves a threshold.", "threshold_shift_of_all_cells_V": {"mean": -0.213, "standard_error": 0.067, "cells": 127, "mean_from_the_stack_with_no_layer": 0.052}, "r2SCAN": {"vacuum_step_hafnia_less_silica_eV": -1.55, "slab_gap_eV": 3.564, "highest_filled_state_shares": {"Si": 0.0, "O": 0.91, "Hf": 0.04, "Eu": 0.04, "Nb": 0.02}, "lowest_empty_state_shares": {"Si": 0.01, "O": 0.16, "Hf": 0.0, "Eu": 0.01, "Nb": 0.81}, "threshold_shift_V": -0.055, "largest_force_left_eV_per_angstrom": 0.123, "dopants": {"Eu": {"effective_coordination_number": 5.57, "oxygen_bond_angstrom": 2.341, "share_of_its_oxygens_on_Si": 0.3, "share_of_its_oxygens_on_Hf": 0.65}, "Nb": {"effective_coordination_number": 4.43, "oxygen_bond_angstrom": 1.924, "share_of_its_oxygens_on_Si": 0.33, "share_of_its_oxygens_on_Hf": 0.5}}, "Si_O_Si_bridges": 42, "oxygens_on_one_Si": 12, "O_O_bonds": 0}, "structure_from_the_learned_potentials": {"cell_angstrom": [10.5, 10.5, 30.0], "elements": "Si Si O O Si O O Si O Si Si Si O O O O Si Si O O O O Si O O O O O Si O Si O O O O O Si O Si O Si O O O O O O O O O Si O Si Si Si Si O Si O O O O O Si Si O O O O O O Si O Hf O Hf O O O O O O O O O Hf O Hf Hf O O O O O O Hf Hf O Hf Hf O O O O O O Hf Hf O Hf Hf Hf O O Hf O Hf O O Hf O Hf O O Hf Hf O Hf O O O O O O Hf O O O O Hf O Hf O O O Eu O Eu Nb Nb O Eu O O O O Nb O O O Nb O O O O O O Eu", "tags": "011000010001101000101101010110100101011010111000000101110001111011010101222121111121211212211212111121122221112122212222222212112221112211221111111111111111111111111111", "positions_angstrom": [[4.136, 7.156, 6.533], [6.901, 8.22, 15.659], [7.726, 3.007, 11.46], [8.192, 3.64, 8.852], [0.783, 10.255, 6.185], [3.46, 0.611, 9.217], [5.888, 6.121, 8.752], [4.029, 6.353, 11.773], [10.328, 5.417, 8.13], [1.398, 2.364, 6.679], [1.23, 7.497, 6.104], [6.867, 6.49, 13.062], [6.06, 1.23, 12.662], [1.045, 3.868, 6.255], [3.344, 0.885, 11.815], [9.166, 0.664, 9.05], [3.33, 0.616, 7.61], [4.938, 7.411, 9.149], [5.352, 6.018, 12.666], [4.761, 0.127, 7.071], [0.632, 4.157, 17.146], [3.435, 0.06, 14.87], [5.347, 4.935, 7.73], [1.42, 8.979, 11.761], [4.253, 4.158, 8.639], [6.663, 7.533, 14.234], [7.31, 9.97, 7.286], [1.349, 6.723, 10.116], [9.087, 6.708, 11.136], [4.71, 5.647, 6.414], [8.723, 3.663, 10.368], [0.608, 2.029, 8.06], [0.932, 1.259, 5.55], [1.042, 0.734, 10.389], [3.703, 7.352, 8.092], [4.87, 2.863, 11.1], [5.804, 9.42, 7.355], [2.512, 2.825, 10.128], [9.004, 4.671, 14.59], [8.168, 1.87, 6.905], [10.461, 1.545, 9.46], [9.794, 10.191, 6.782], [3.942, 2.434, 13.75], [7.082, 9.779, 15.188], [2.631, 6.797, 12.471], [0.265, 6.257, 5.661], [1.03, 7.616, 7.734], [5.348, 8.243, 6.286], [2.071, 10.156, 7.204], [5.714, 8.797, 8.858], [7.937, 3.423, 7.278], [10.074, 2.782, 10.397], [8.584, 0.428, 7.529], [2.6, 1.224, 10.416], [3.854, 3.733, 10.158], [1.333, 7.404, 11.635], [6.418, 3.913, 7.101], [10.377, 4.962, 6.568], [2.784, 7.264, 5.676], [4.487, 7.466, 10.683], [10.318, 6.981, 12.163], [9.047, 5.126, 10.869], [1.39, 1.585, 14.408], [0.256, 6.779, 8.899], [4.599, 1.847, 12.366], [7.654, 7.13, 11.774], [2.973, 2.084, 6.98], [9.417, 7.37, 9.659], [0.846, 8.879, 5.334], [3.576, 5.053, 10.971], [8.918, 4.305, 6.323], [2.989, 1.601, 14.809], [3.455, 0.384, 24.602], [10.075, 7.381, 23.138], [5.941, 2.132, 22.838], [8.19, 5.619, 20.574], [5.938, 5.631, 22.845], [1.51, 5.82, 19.918], [8.875, 3.247, 18.719], [4.454, 2.057, 18.817], [0.449, 7.239, 17.257], [2.498, 3.62, 19.393], [0.689, 9.13, 22.846], [5.446, 0.244, 16.935], [0.687, 5.632, 22.852], [0.262, 7.28, 19.322], [10.486, 9.223, 14.724], [2.162, 2.132, 24.23], [5.778, 0.436, 18.988], [8.703, 3.88, 24.607], [8.664, 2.137, 22.643], [8.366, 4.461, 16.111], [9.801, 0.346, 20.896], [3.417, 2.139, 22.646], [7.064, 1.834, 17.985], [10.074, 3.882, 23.135], [0.643, 0.067, 19.324], [5.636, 3.817, 16.958], [0.393, 4.027, 19.107], [8.429, 2.318, 20.548], [5.939, 9.131, 22.843], [9.653, 9.079, 18.9], [9.985, 3.749, 21.02], [3.415, 9.13, 22.65], [3.453, 3.881, 24.605], [8.661, 5.63, 22.65], [2.161, 5.63, 24.235], [3.379, 9.247, 20.543], [8.27, 7.899, 16.444], [8.255, 9.208, 20.441], [2.16, 9.13, 24.233], [9.941, 9.1, 16.52], [8.703, 0.384, 24.597], [8.702, 7.381, 24.608], [7.41, 9.13, 24.231], [9.573, 5.67, 19.113], [10.078, 0.382, 23.13], [6.262, 3.88, 24.656], [3.412, 5.63, 22.648], [7.412, 2.132, 24.227], [3.452, 7.38, 24.603], [4.827, 0.382, 23.132], [6.264, 0.383, 24.656], [1.012, 3.88, 24.662], [3.408, 5.49, 20.431], [7.41, 5.63, 24.233], [2.345, 7.542, 15.51], [3.448, 2.161, 20.507], [1.014, 0.382, 24.656], [1.012, 7.383, 24.666], [6.262, 7.382, 24.659], [7.049, 2.101, 14.938], [4.682, 0.389, 20.922], [2.198, 0.542, 20.506], [4.824, 3.881, 23.131], [8.664, 9.128, 22.648], [4.434, 3.875, 21.083], [9.715, 7.463, 21.034], [0.69, 2.133, 22.843], [4.824, 7.379, 23.132], [7.191, 7.352, 20.557], [3.763, 3.761, 17.559], [4.288, 7.367, 20.833], [0.534, 1.956, 18.75], [7.05, 5.44, 18.652], [0.515, 1.974, 16.499], [9.187, 3.183, 13.957], [3.66, 9.23, 16.46], [7.394, 3.943, 17.619], [7.144, 0.833, 16.234], [7.272, 3.842, 20.844], [5.78, 7.349, 18.747], [1.67, 8.684, 19.75], [2.915, 2.307, 16.308], [9.084, 0.544, 16.554], [4.271, 9.299, 18.76], [7.843, 1.978, 13.051], [10.419, 5.479, 14.758], [4.251, 5.58, 18.666], [5.565, 7.951, 16.561], [1.367, 6.086, 15.959], [6.942, 9.255, 18.877], [7.838, 5.332, 13.664], [7.293, 0.624, 20.471], [2.879, 5.076, 16.301], [1.111, 10.23, 17.308], [9.005, 0.668, 12.768], [0.619, 10.388, 13.103]]}, "structure_after_r2SCAN": {"cell_angstrom": [10.5, 10.5, 30.0], "elements": "Si Si O O Si O O Si O Si Si Si O O O O Si Si O O O O Si O O O O O Si O Si O O O O O Si O Si O Si O O O O O O O O O Si O Si Si Si Si O Si O O O O O Si Si O O O O O O Si O Hf O Hf O O O O O O O O O Hf O Hf Hf O O O O O O Hf Hf O Hf Hf O O O O O O Hf Hf O Hf Hf Hf O O Hf O Hf O O Hf O Hf O O Hf Hf O Hf O O O O O O Hf O O O O Hf O Hf O O O Eu O Eu Nb Nb O Eu O O O O Nb O O O Nb O O O O O O Eu", "tags": "011000010001101000101101010110100101011010111000000101110001111011010101222121111121211212211212111121122221112122212222222212112221112211221111111111111111111111111111", "positions_angstrom": [[4.136, 7.156, 6.533], [6.492, 8.477, 15.476], [7.714, 3.134, 11.482], [8.192, 3.64, 8.852], [0.783, 10.255, 6.185], [3.46, 0.611, 9.217], [5.888, 6.121, 8.752], [3.895, 6.392, 11.734], [10.328, 5.417, 8.13], [1.398, 2.364, 6.679], [1.23, 7.497, 6.104], [6.713, 6.555, 12.954], [5.947, 1.352, 12.694], [1.045, 3.868, 6.255], [3.298, 0.965, 11.814], [9.166, 0.664, 9.05], [3.33, 0.616, 7.61], [4.938, 7.411, 9.149], [5.21, 6.044, 12.615], [4.761, 0.127, 7.071], [0.207, 4.521, 17.04], [2.756, 0.291, 14.626], [5.347, 4.935, 7.73], [1.418, 9.044, 11.734], [4.253, 4.158, 8.639], [6.562, 7.637, 14.107], [7.31, 9.97, 7.286], [1.309, 6.755, 10.132], [9.021, 6.765, 11.074], [4.71, 5.647, 6.414], [8.737, 3.711, 10.361], [0.608, 2.029, 8.06], [0.932, 1.259, 5.55], [1.028, 0.747, 10.377], [3.703, 7.352, 8.092], [4.796, 2.989, 11.142], [5.804, 9.42, 7.355], [2.477, 2.836, 10.073], [8.699, 4.856, 14.606], [8.168, 1.87, 6.905], [10.45, 1.557, 9.456], [9.794, 10.191, 6.782], [3.776, 2.592, 13.731], [6.548, 10.036, 14.97], [2.522, 6.833, 12.471], [0.265, 6.257, 5.661], [1.03, 7.616, 7.734], [5.348, 8.243, 6.286], [2.071, 10.156, 7.204], [5.714, 8.797, 8.858], [7.937, 3.423, 7.278], [10.054, 2.786, 10.404], [8.584, 0.428, 7.529], [2.58, 1.242, 10.39], [3.784, 3.787, 10.141], [1.254, 7.48, 11.623], [6.418, 3.913, 7.101], [10.377, 4.962, 6.568], [2.784, 7.264, 5.676], [4.417, 7.494, 10.66], [10.214, 7.128, 12.119], [9.11, 5.174, 10.834], [1.066, 2.087, 14.179], [0.256, 6.779, 8.899], [4.491, 1.972, 12.392], [7.546, 7.131, 11.661], [2.973, 2.084, 6.98], [9.387, 7.398, 9.595], [0.846, 8.879, 5.334], [3.425, 5.12, 10.898], [8.918, 4.305, 6.323], [2.612, 1.92, 14.68], [2.886, 0.705, 24.448], [9.506, 7.702, 22.984], [5.372, 2.453, 22.684], [7.692, 5.894, 20.422], [5.37, 5.952, 22.692], [0.996, 6.115, 19.787], [8.401, 3.543, 18.598], [3.983, 2.377, 18.716], [0.034, 7.537, 17.168], [1.975, 3.904, 19.28], [0.12, 9.451, 22.692], [4.926, 0.535, 16.818], [0.118, 5.954, 22.698], [-0.236, 7.584, 19.211], [10.185, 9.424, 14.677], [1.593, 2.454, 24.076], [5.264, 0.737, 18.885], [8.134, 4.202, 24.453], [8.095, 2.458, 22.489], [7.945, 4.895, 16.067], [9.277, 0.676, 20.743], [2.848, 2.46, 22.492], [6.593, 2.096, 17.916], [9.505, 4.203, 22.981], [0.139, 0.401, 19.17], [5.131, 4.068, 16.816], [-0.119, 4.326, 18.988], [7.895, 2.598, 20.406], [5.37, 9.452, 22.689], [9.173, 9.388, 18.764], [9.438, 4.08, 20.881], [2.846, 9.451, 22.496], [2.884, 4.202, 24.451], [8.092, 5.952, 22.496], [1.592, 5.952, 24.081], [2.85, 9.56, 20.406], [7.811, 8.268, 16.379], [7.76, 9.517, 20.286], [1.592, 9.451, 24.08], [9.541, 9.346, 16.438], [8.134, 0.705, 24.443], [8.133, 7.703, 24.454], [6.841, 9.451, 24.077], [9.073, 5.982, 18.983], [9.509, 0.703, 22.976], [5.693, 4.201, 24.502], [2.843, 5.952, 22.494], [6.843, 2.454, 24.073], [2.883, 7.702, 24.449], [4.258, 0.703, 22.978], [5.695, 0.705, 24.502], [0.443, 4.201, 24.508], [2.883, 5.8, 20.291], [6.841, 5.951, 24.079], [1.956, 7.786, 15.393], [2.934, 2.473, 20.374], [0.446, 0.704, 24.502], [0.443, 7.705, 24.512], [5.693, 7.703, 24.505], [6.703, 2.428, 14.94], [4.147, 0.7, 20.794], [1.692, 0.864, 20.327], [4.255, 4.202, 22.977], [8.095, 9.449, 22.494], [3.902, 4.193, 20.945], [9.207, 7.788, 20.902], [0.121, 2.454, 22.689], [4.256, 7.7, 22.978], [6.724, 7.659, 20.381], [3.285, 4.028, 17.451], [3.745, 7.672, 20.696], [0.02, 2.271, 18.578], [6.537, 5.686, 18.557], [0.0, 2.322, 16.229], [9.027, 3.29, 14.279], [3.141, 9.534, 16.344], [6.9, 4.2, 17.48], [6.69, 1.044, 16.144], [6.756, 4.129, 20.696], [5.298, 7.642, 18.567], [1.157, 8.997, 19.624], [2.532, 2.52, 16.211], [8.635, 0.753, 16.43], [3.789, 9.602, 18.657], [7.711, 2.139, 13.105], [10.048, 5.762, 14.631], [3.713, 5.849, 18.521], [5.115, 8.2, 16.313], [0.963, 6.319, 15.864], [6.47, 9.607, 18.719], [7.601, 5.309, 13.504], [6.759, 0.918, 20.378], [2.485, 5.258, 16.078], [0.668, 10.519, 17.199], [8.912, 0.845, 12.877], [0.66, 10.507, 13.124]]}, "run_times": ["melt and quench of 2 cells with the learned potential PET-MAD, 64 runs (168 atoms): 2,501 to 6,194 s each on 4 vCPUs (AMD EPYC, Intel Xeon).", "r²SCAN relaxation in VASP, 128 runs (168 atoms): 1,434 to 18,487 s each on 16 vCPUs (AMD EPYC, Intel Xeon).", "HSE06 single point in VASP, 4 runs (168 atoms): 1,682 to 2,807 s each on 16 vCPUs (AMD EPYC, Intel Xeon)."]}